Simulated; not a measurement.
{"formula": "LiBaLaS3", "space_group": "Pnma", "property": "spin–orbit splittings at the band edges", "method": {"name": "r²SCAN with spin–orbit coupling", "program": "dft", "known_error": "In our tests on 11 semiconductors with no atom heavier than tellurium, r²SCAN's split-off energies were typically 5% under the measured ones (in Carrier and Wei, arXiv:cond-mat/0403409), while its gaps are usually too narrow, and its spin splittings have had only one test against measurement (Sakano et al., arXiv:1205.3005)."}, "notes": ["The bands, and so the gap, were made self-consistent with spin–orbit coupling, with no atom moved.", "The crystal has an inversion, which with time reversal keeps every level twofold, so no band's spins are split.", "The remaining notes are on the crystal's structure and ground state.", "The gap in r²SCAN is typically 20 to 30% too narrow, by our tests."], "caution": "The crystal's structure or ground state is in some doubt; see the notes after the results.", "structure": {"cell": {"a": 11.445, "b": 4.343, "c": 11.734}, "sites": [["Li", "4c", 0.2495, 0.25, 0.2097], ["Ba", "4c", 0.1816, 0.25, 0.4947], ["La", "4c", 0.0088, 0.25, 0.8212], ["S", "4c", 0.1115, 0.25, 0.0564], ["S", "4c", 0.2713, 0.25, 0.7934], ["S", "4c", 0.4513, 0.25, 0.153]], "relaxed_in": "r²SCAN", "starting_structure": "a guess, made by putting other elements into another crystal's structure, and relaxing or resizing it with learned potentials"}, "values": {"r²SCAN_gap_without_the_coupling_eV": 2.23, "r²SCAN_gap_with_the_coupling_eV": 2.2, "valence_top_at": "Γ", "conduction_bottom_at": "Γ", "valence_spin_splitting_meV": 0, "valence_spin_splitting_coefficient_α_eV_Å": 0, "conduction_spin_splitting_meV": 0, "conduction_spin_splitting_coefficient_α_eV_Å": 0}, "ground_state": {"method": "r²SCAN", "program": "dft", "energy_above_hull_meV_per_atom": 0, "magnetic_order": "none"}, "notes_on_the_results": {"notes": ["Without the coupling, neither edge is a threefold level that lies clear of the other bands, so no split-off energy is given.", "The remaining notes are on the crystal's structure and ground state.", "Learned potentials relaxed some other structures of this formula and put them higher, and DFT didn't calculate them, so one may still be lower."]}, "run_times": {"this_property": ["r²SCAN+SOC single point with band energies (24 atoms, 20 k-points, with a search for the band edges over many further k-points): 65 s on 16 vCPUs (Intel Xeon)."]}}